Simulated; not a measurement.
{"formula": "Eu2GdUO6", "space_group": "Fm-3m", "property": "magnetic ground state among collinear orders", "method": {"name": "r²SCAN+U (U = 1 eV on uranium)", "program": "dft", "known_error": "On oxides and halides of Ce and uranium we have tested it on only two measured magnets, which are too few to give its error."}, "notes": ["The moments are spins alone, and a site's is that within a sphere whose radius is about 0.4 of its atom's shortest bond.", "The values with spin–orbit coupling rest on a further run, with no atom moved and the spins started along c. All the others leave it out. A small change in an actinide's spin doesn't show that the coupling matters little.", "r²SCAN can make the volume of a compound of divalent Eu 5% too small.", "The moments on uranium are the spins alone, without the orbital moment, which opposes the spin and is usually as large or larger. The real moments on uranium, and their order, may be quite different, or they may vanish.", "r²SCAN puts europium's filled 4f states too high, so the real gap may be much wider than r²SCAN's.", "With spin–orbit coupling a gap in r²SCAN+U is usually too narrow, so it needn't be nearer the real one than the gap without."], "caution": "Some of these results are doubtful; see the notes after them.", "values": {"magnetic_order": "ferromagnetic", "kind_of_order_is_decided_in_this_method": true, "net_moment_μB_per_formula_unit": 22.0, "magnetisation_T": 1.55, "site_moments_μB": {"Eu": 6.93, "Gd": 6.8, "U": 0.88, "O": -0.05}, "with_spin_orbit": {"sizes_of_spin_moments_μB": {"Eu": 6.91, "Gd": 6.77, "U": 0.83}, "net_spin_moment_μB_per_formula_unit": 21.87}, "without_it_on_the_same_k_points": {"sizes_of_spin_moments_μB": {"Eu": 6.93, "Gd": 6.8, "U": 0.88}, "net_spin_moment_μB_per_formula_unit": 22.0}, "list_of_orders": [{"order": "parallel spins", "energy_meV_per_magnetic_atom": 0}, {"order": "Eu and U opposed to Gd (spins opposed in none of the U–U pairs at 6.16 Å, all of the Eu–Gd pairs at 3.77 Å and all of the Gd–U pairs at 4.35 Å)", "energy_meV_per_magnetic_atom": 1.5}, {"order": "spins opposed in half of the U–U pairs at 6.16 Å, 1/4 of the Eu–Gd pairs at 3.77 Å and 1/3 of the Gd–U pairs at 4.35 Å", "energy_meV_per_magnetic_atom": 2.3}, {"order": "Eu opposed to Gd and U (spins opposed in none of the U–U pairs at 6.16 Å, all of the Eu–Gd pairs at 3.77 Å and none of the Gd–U pairs at 4.35 Å)", "energy_meV_per_magnetic_atom": 5.7}, {"order": "Eu and Gd opposed to U (spins opposed in none of the U–U pairs at 6.16 Å, none of the Eu–Gd pairs at 3.77 Å and all of the Gd–U pairs at 4.35 Å)", "energy_meV_per_magnetic_atom": 5.8}]}, "structure": {"cell": {"a": 8.705}, "sites": [["Eu", "8c", 0.25, 0.25, 0.25], ["Gd", "4a", 0, 0, 0], ["U", "4b", 0.5, 0.5, 0.5], ["O", "24e", 0.2558, 0, 0]], "relaxed_in": "r²SCAN+U (U = 1 eV on uranium)", "starting_structure": "a guess, made by putting other elements into another crystal's structure, and relaxing or resizing it with learned potentials"}, "ground_state": {"method": "r²SCAN+U", "program": "dft", "energy_above_hull_meV_per_atom": 231}, "notes_on_the_results": {"notes": ["By their coarse meshes of k-points, the list's energies can be several meV off.", "This is the lowest state found from 11 collinear starts. The list's distances and energies, per Eu or Gd or U atom, are from rougher runs with fewer k-points, on the structure relaxed from parallel spins. With the full k-points, and relaxed only where that promised a gain, the best other state lies 1.5 meV per Eu or Gd or U atom higher. The list leaves out further states, from +3.8 up.", "The electrons with a U may settle in several states, and this is the lowest that a search found in this cell.", "The search for the band edges with spin–orbit coupling has an SCF of its own, which ended 2.3 meV per atom below a first run's. So the values with the coupling are the search's."]}}